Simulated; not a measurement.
{"material": "amorphous Sr₀.₆Hf₀.₄O₁.₄ on GaN", "family": "amorphous insulators on GaN and silicon carbide", "design": {"channel": "GaN", "host": "Sr", "guest": "Hf", "share": 0.4, "nitrogen": 0}, "what": "one cell of amorphous Sr₀.₆Hf₀.₄O₁.₄", "formula": "Hf17Sr25O59", "method": "Quenched from the melt with the learned potential PET-MAD, which also gave the vibrations, and relaxed with its cell in r²SCAN (our DFT code). The gap with vibrations is from one snapshot, so its difference from the gap at rest is noisy. A gap is at Γ. It passes over one filled level for every 20 anions, and up to as many empty ones that are spread over fewer than ten atoms. The optical permittivity is from r²SCAN in VASP.", "check_against_measurements": {"summary": "Barriers for holes were compared with 18 photoemission values from three groups, mostly of simple oxides on GaN. A change of insulator within one group's values was 0.63 eV off, against 1.03 eV for predicting no change, but among the metal oxides alone it was hardly better than predicting no change. Barriers for electrons failed the same check (1.6 eV off, no better than no change), and oxynitrides, the interface's own dipole and the other properties are unchecked.", "properties": {"barrier for holes": {"bar": "missed, with an error in a change of 0.63 eV, where 0.5 was allowed and predicting no change gives 1.03", "least_change_taken_as_resolved": "0.65 eV"}}, "failed": {"barrier for electrons": "an error in a change of 1.63 eV, against a bar of 0.50 and 1.60 for predicting no change"}}, "known_limit": "Against 12 measured cases on GaN and SiC, ten of this method's conduction edges were within about 0.8 eV, as often high as low. MgO's was about 3 eV too low, and that of an oxide of Al and Ti 1.5 eV too high. So a change in the barrier for electrons between insulators was no better than predicting none.", "caveats": ["By our own rule, a cell is partly crystallised if its cations' strongest Bragg peak is over half a perfect crystal's. Glassy ones have 0.15 to 0.4 of it, and some lie between.", "The hybrid's gaps of these glasses can miss those of real films by about 2 eV either way. Silica's is 9.9 eV against a measured 8.9 (Afanas'ev and Stesmans, 2000), and MgO's barriers on GaN are 2.3 eV for holes and 0.1 for electrons, against a measured 1.2 and 2.8 (Supardan and colleagues, 2019)."], "quench_ps": 13.8, "partly_crystallised": false, "density_g_cm3": 6.043, "optical_permittivity_zz": 3.356, "gap_ev": {"r2scan": 3.534, "hse06": 4.469, "dielectric_dependent_pbe0": 5.616, "dielectric_dependent_pbe0_with_vibrations": 5.361}, "cations": {"Hf": {"anions_around": 5.529, "median_bond_angstrom": 2.058}, "Sr": {"anions_around": 6.32, "median_bond_angstrom": 2.549}}, "largest_force_left_ev_angstrom": 0.022, "structure_from_learned_potential": {"lattice_angstrom": [[11.918, 0.0, 0.0], [0.0, 11.918, 0.0], [0.0, 0.0, 11.918]], "sites_fractional": [["O", 0.7871, 0.1256, 0.2837], ["Hf", 0.1906, 0.3889, 0.6628], ["Hf", 0.7679, 0.4631, 0.9271], ["O", 0.7905, 0.523, 0.7713], ["Hf", 0.0534, 0.7693, 0.3241], ["O", 0.1754, 0.0854, 0.594], ["O", 0.2355, 0.7946, 0.7002], ["Hf", 0.7779, 0.9373, 0.8059], ["O", 0.9701, 0.635, 0.6273], ["O", 0.4342, 0.3532, 0.0359], ["Sr", 0.3017, 0.1503, 0.7518], ["O", 0.8943, 0.35, 0.9744], ["O", 0.6629, 0.2757, 0.1269], ["O", 0.6397, 0.5253, 0.0191], ["Sr", 0.5558, 0.9019, 0.5075], ["Sr", 0.2422, 0.5982, 0.8473], ["O", 0.2377, 0.3055, 0.1843], ["O", 0.3722, 0.5683, 0.4492], ["Sr", 0.5851, 0.5074, 0.4047], ["O", 0.1167, 0.2458, 0.7333], ["O", 0.1517, 0.8389, 0.4648], ["Hf", 0.0725, 0.0832, 0.9676], ["O", 0.1264, 0.2618, 0.9703], ["Sr", 0.0277, 0.3016, 0.1477], ["O", 0.4587, 0.0175, 0.8611], ["O", 0.6946, 0.4591, 0.2447], ["O", 0.7862, 0.7442, 0.1997], ["O", 0.4803, 0.3408, 0.2842], ["O", 0.3947, 0.7998, 0.1575], ["O", 0.2885, 0.3813, 0.8402], ["Sr", 0.6956, 0.684, 0.6534], ["Sr", 0.4931, 0.4199, 0.8252], ["Sr", 0.8784, 0.9681, 0.1958], ["O", 0.4824, 0.558, 0.2096], ["O", 0.3012, 0.2961, 0.5915], ["O", 0.6071, 0.092, 0.5686], ["O", 0.4411, 0.6097, 0.783], ["Sr", 0.942, 0.8359, 0.5887], ["O", 0.278, 0.7954, 0.9247], ["Hf", 0.9963, 0.3171, 0.8368], ["Sr", 0.797, 0.1664, 0.9877], ["O", 0.9915, 0.1132, 0.1097], ["O", 0.0645, 0.7097, 0.8644], ["O", 0.9146, 0.8653, 0.3726], ["Sr", 0.364, 0.9514, 0.0286], ["Hf", 0.222, 0.9251, 0.5937], ["O", 0.8849, 0.5834, 0.9698], ["Sr", 0.5399, 0.1852, 0.9705], ["Sr", 0.4794, 0.2478, 0.5079], ["Hf", 0.3774, 0.221, 0.2311], ["O", 0.6933, 0.0973, 0.8185], ["Sr", 0.1597, 0.216, 0.4496], ["Sr", 0.5825, 0.7203, 0.1409], ["O", 0.9734, 0.1489, 0.517], ["Hf", 0.7499, 0.289, 0.2861], ["O", 0.6302, 0.8923, 0.7361], ["O", 0.8996, 0.3649, 0.2856], ["Sr", 0.9043, 0.7792, 0.0097], ["Sr", 0.8642, 0.5551, 0.1913], ["O", 0.215, 0.0247, 0.8975], ["O", 0.0803, 0.9435, 0.7037], ["O", 0.4972, 0.7239, 0.5831], ["O", 0.0437, 0.8086, 0.1674], ["Sr", 0.7052, 0.2949, 0.6782], ["Hf", 0.7649, 0.7532, 0.3749], ["O", 0.7884, 0.9488, 0.9734], ["O", 0.4222, 0.1162, 0.1169], ["Hf", 0.5653, 0.427, 0.1398], ["O", 0.3854, 0.9664, 0.623], ["Sr", 0.1545, 0.6217, 0.5145], ["Hf", 0.4252, 0.5773, 0.6132], ["Sr", 0.4324, 0.8148, 0.7726], ["Hf", 0.2652, 0.3615, 0.0047], ["Hf", 0.1456, 0.8594, 0.8436], ["Hf", 0.0098, 0.1135, 0.67], ["O", 0.9675, 0.6327, 0.3572], ["O", 0.1045, 0.4156, 0.5231], ["O", 0.3421, 0.1547, 0.373], ["Sr", 0.3039, 0.4924, 0.2735], ["Hf", 0.9441, 0.6147, 0.7891], ["O", 0.8676, 0.0096, 0.6801], ["O", 0.7463, 0.8447, 0.5174], ["Sr", 0.9056, 0.4688, 0.4833], ["O", 0.0535, 0.4712, 0.7909], ["O", 0.8451, 0.7748, 0.7855], ["O", 0.7012, 0.3107, 0.4448], ["O", 0.964, 0.1369, 0.8585], ["Hf", 0.5578, 0.0609, 0.7307], ["O", 0.6734, 0.3328, 0.8781], ["O", 0.7508, 0.6107, 0.4592], ["O", 0.0303, 0.9226, 0.9517], ["O", 0.5407, 0.4578, 0.6121], ["Sr", 0.3877, 0.7496, 0.3485], ["O", 0.2615, 0.5413, 0.6578], ["O", 0.224, 0.5107, 0.0493], ["Sr", 0.7954, 0.0677, 0.4801], ["Sr", 0.2184, 0.7135, 0.1024], ["O", 0.6001, 0.7777, 0.342], ["O", 0.1993, 0.6734, 0.3025], ["O", 0.8999, 0.2807, 0.7092], ["O", 0.4997, 0.2196, 0.7402]]}, "structure_after_r2scan": {"lattice_angstrom": [[12.019, 0.05, -0.129], [0.05, 11.926, -0.06], [-0.129, -0.06, 11.828]], "sites_fractional": [["O", 0.7866, 0.1243, 0.284], ["Hf", 0.1896, 0.3888, 0.6646], ["Hf", 0.7694, 0.4654, 0.923], ["O", 0.7918, 0.5255, 0.7675], ["Hf", 0.0504, 0.7678, 0.3252], ["O", 0.1737, 0.0835, 0.595], ["O", 0.237, 0.795, 0.7017], ["Hf", 0.7759, 0.9394, 0.8019], ["O", 0.9715, 0.6343, 0.6274], ["O", 0.4357, 0.3525, 0.0333], ["Sr", 0.2988, 0.1505, 0.7551], ["O", 0.8964, 0.354, 0.9738], ["O", 0.6649, 0.2746, 0.1264], ["O", 0.645, 0.5241, 0.0212], ["Sr", 0.555, 0.9006, 0.5078], ["Sr", 0.2441, 0.6011, 0.8459], ["O", 0.2424, 0.309, 0.1803], ["O", 0.3702, 0.5644, 0.4473], ["Sr", 0.5863, 0.505, 0.4065], ["O", 0.115, 0.2469, 0.7317], ["O", 0.1478, 0.8377, 0.466], ["Hf", 0.0754, 0.0843, 0.972], ["O", 0.1281, 0.2646, 0.9699], ["Sr", 0.0317, 0.3077, 0.1487], ["O", 0.4617, 0.0146, 0.8654], ["O", 0.6953, 0.4564, 0.2486], ["O", 0.782, 0.7433, 0.1986], ["O", 0.4832, 0.3402, 0.2848], ["O", 0.3901, 0.799, 0.1617], ["O", 0.2871, 0.382, 0.8374], ["Sr", 0.695, 0.6858, 0.6527], ["Sr", 0.4927, 0.4153, 0.8233], ["Sr", 0.8831, 0.973, 0.1952], ["O", 0.4861, 0.5563, 0.2091], ["O", 0.2966, 0.2931, 0.5931], ["O", 0.6039, 0.0929, 0.5684], ["O", 0.4424, 0.6083, 0.7834], ["Sr", 0.9419, 0.8339, 0.5898], ["O", 0.2798, 0.7959, 0.9256], ["Hf", 0.9989, 0.3182, 0.8374], ["Sr", 0.7988, 0.1722, 0.9797], ["O", 0.9992, 0.1177, 0.1151], ["O", 0.0651, 0.7123, 0.8651], ["O", 0.9124, 0.8643, 0.373], ["Sr", 0.3655, 0.9514, 0.0319], ["Hf", 0.221, 0.9238, 0.5948], ["O", 0.8857, 0.5855, 0.9683], ["Sr", 0.5418, 0.181, 0.973], ["Sr", 0.4732, 0.2501, 0.5125], ["Hf", 0.3794, 0.2225, 0.2315], ["O", 0.6901, 0.0972, 0.8138], ["Sr", 0.1561, 0.2153, 0.4504], ["Sr", 0.5779, 0.72, 0.1416], ["O", 0.971, 0.145, 0.5157], ["Hf", 0.7538, 0.2884, 0.2877], ["O", 0.6274, 0.891, 0.7327], ["O", 0.9013, 0.3628, 0.2856], ["Sr", 0.9039, 0.7821, 0.0077], ["Sr", 0.8581, 0.5544, 0.1909], ["O", 0.2157, 0.0256, 0.8997], ["O", 0.0809, 0.9426, 0.7033], ["O", 0.4952, 0.7206, 0.5801], ["O", 0.0393, 0.81, 0.1689], ["Sr", 0.706, 0.285, 0.6751], ["Hf", 0.7624, 0.7553, 0.3738], ["O", 0.7928, 0.9542, 0.9694], ["O", 0.4282, 0.1154, 0.1204], ["Hf", 0.569, 0.4256, 0.1387], ["O", 0.3854, 0.9678, 0.6267], ["Sr", 0.1514, 0.6154, 0.5094], ["Hf", 0.4235, 0.5752, 0.6125], ["Sr", 0.4323, 0.8136, 0.7736], ["Hf", 0.267, 0.3638, 0.003], ["Hf", 0.1468, 0.8613, 0.8454], ["Hf", 0.0094, 0.113, 0.6697], ["O", 0.9683, 0.6306, 0.3566], ["O", 0.101, 0.4133, 0.5232], ["O", 0.339, 0.1594, 0.3724], ["Sr", 0.3074, 0.4952, 0.2661], ["Hf", 0.9453, 0.6147, 0.7896], ["O", 0.8684, 0.0101, 0.6811], ["O", 0.7458, 0.8478, 0.5176], ["Sr", 0.9024, 0.4673, 0.4871], ["O", 0.0537, 0.472, 0.7918], ["O", 0.8444, 0.7764, 0.7841], ["O", 0.7102, 0.3124, 0.4481], ["O", 0.9681, 0.1376, 0.8604], ["Hf", 0.5512, 0.058, 0.7288], ["O", 0.6766, 0.3332, 0.8758], ["O", 0.7501, 0.6136, 0.4585], ["O", 0.0359, 0.9237, 0.9577], ["O", 0.5358, 0.4528, 0.6108], ["Sr", 0.3868, 0.7465, 0.3522], ["O", 0.2621, 0.5399, 0.6554], ["O", 0.2288, 0.514, 0.047], ["Sr", 0.792, 0.0651, 0.4796], ["Sr", 0.213, 0.7184, 0.1019], ["O", 0.5988, 0.7795, 0.3416], ["O", 0.1964, 0.6729, 0.301], ["O", 0.8992, 0.2781, 0.711], ["O", 0.494, 0.2165, 0.742]]}, "run_times": ["r²SCAN and HSE06 on the channel's crystal in our DFT code (4 atoms): 11 s on 16 vCPUs (Intel Xeon).", "melt, quench and vibrations of the glass with PET-MAD, 6 runs (101 atoms): 1,459 to 1,551 s each on 4 vCPUs (AMD EPYC).", "r²SCAN relaxation of the glass in our DFT code, 6 runs (101 atoms): 190 to 636 s each on 16 vCPUs (AMD EPYC, Intel Xeon).", "levels of the glass in our DFT code, once with HSE06 and twice with dielectric-dependent PBE0, 6 runs (101 atoms): 449 to 887 s each on 16 vCPUs (AMD EPYC, Intel Xeon).", "melt and quench of the insulator on the channel with PET-MAD, 10 runs (285 atoms): 770 to 1,426 s each on 16 vCPUs (AMD EPYC, Intel Xeon).", "r²SCAN relaxation of the stack in our DFT code, 10 runs (375 atoms): 594 to 1,557 s each on 16 vCPUs (AMD EPYC, Intel Xeon)."]}